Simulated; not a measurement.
{"formula": "AcRhTeO6", "space_group": "P312", "property": "electric field gradients and quadrupole couplings", "method": {"name": "r²SCAN", "program": "dft", "known_error": "In our tests on 74 crystals, 83 quadrupole couplings of various elements lay typically 10% from the measured ones, and within 25% four times in five, though small ones can be far off."}, "notes": ["The gradients are for atoms at rest. Vzz is the tensor's principal value of largest size. A coupling is the size of eQVzz/h, for the isotope's tabulated quadrupole moment Q (Stone, IAEA, INDC(NDS)-0833, 2021).", "Spin–orbit coupling is left out, which can move the gradients at and beside Te. In our tests it moved some heavy elements' by next to nothing, and Bi's in Bi₂Se₃ by over half.", "We haven't compared a gradient at Ac with measurement, so the known error doesn't cover it.", "The remaining notes are on the crystal's structure and ground state.", "In our tests on compounds of Rh, Ir, Pd, Pt or Au with oxygen or a halogen, the gap in r²SCAN was typically 30 to 50% narrower than HSE06's, which may itself be too wide."], "caution": "Some of these results are doubtful; see the notes after them.", "values": {"sites": {"Rh": {"Vzz_1e21_V_per_m2": -0.22, "asymmetry": 0.0}, "Ac": {"Vzz_1e21_V_per_m2": -33.8, "asymmetry": 0.0}, "Te": {"Vzz_1e21_V_per_m2": 5.1, "asymmetry": 0.0}, "O": {"Vzz_1e21_V_per_m2": -10.2, "asymmetry": 0.85, "Vzz_axis": "at 90° to its shortest bond (to Te)", "isotope": "17O", "quadrupole_coupling_size_MHz": 6.34, "highest_NQR_line_MHz": 1.72}}}, "structure": {"cell": {"a": 5.266, "c": 5.384}, "sites": [["Rh", "1a", 0, 0, 0], ["Ac", "1d", "1/3", "2/3", 0.5], ["Te", "1e", "2/3", "1/3", 0], ["O", "6l", 0.3471, 0.0434, 0.7975]], "relaxed_in": "r²SCAN", "starting_structure": "a calculated one from the Alexandria database"}, "ground_state": {"method": "r²SCAN", "program": "dft", "energy_above_hull_meV_per_atom": 0, "magnetic_order": "none"}, "notes_on_the_results": {"notes": ["By Löwdin's projections, O's p orbital along the axis of Vzz holds 1.83 electrons, and the two across it 1.57 each on average. These counts move charge from anions to cations, so they compare only between sites with like neighbours, and to about 0.03 electron. In our tests such counts followed large changes of a gradient, but not always those of about 10%.", "Where the asymmetry is near 1, Vzz's sign and axis say little."]}, "run_times": {"this_property": ["r²SCAN single point with electric field gradients (9 atoms, 7×7×7 k-mesh): 21 s on 4 vCPUs (Intel Xeon).", "r²SCAN single point (9 atoms, 7×7×7 k-mesh): 36 s on 4 vCPUs (Intel Xeon).", "Together these used 3.8 vCPU-minutes."]}}